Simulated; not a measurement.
{"formula": "Ba3Sb2O", "space_group": "Pbam", "property": "point defect", "of": {"defect": "Cl on O's site"}, "method": {"name": "HSE06 supercell at one k-point, with the atoms held where r²SCAN+rVV10 left them after a search in PBEsol, and corrected for its size", "program": "VASP 6.6.1, with our DFT code for the band gap and the permittivities, and pydefect 0.10.1 for the correction"}, "notes": ["Charges from +1 to −1 were calculated, in a supercell of 48 atoms whose images lie 10.2 Å apart. There, at one mean-value k-point, away from Γ, VASP relaxed ten defect structures with PBEsol, and then, with r²SCAN+rVV10, the best at each charge that the defect held. A relaxation stops, often at its first step in the second functional, once it is predicted to gain under 4 meV more in the first or 8 meV in the second, and that gain is counted. One that runs out of steps may have up to 50 meV left. The size correction (after Kumagai and Oba) uses a static permittivity of 15.3 to 17.3 by axis.", "Only the nearest neighbours are listed, so longer bonds may be left out.", "The remaining notes are on the crystal's structure and ground state.", "Without spin–orbit coupling, a narrow gap in r²SCAN+rVV10 of a compound of Sb, Te, Hg or Tl can be too wide as well as too narrow."], "caution": "Some of these results are doubtful; see the notes after them.", "structure": {"cell": {"a": 12.45, "b": 12.689, "c": 5.087}, "sites": [["Ba", "4g", 0.0289, 0.1734, 0], ["Ba", "4g", 0.1812, 0.5157, 0], ["Ba", "4h", 0.2445, 0.7391, 0.5], ["Sb", "4h", 0.0121, 0.3879, 0.5], ["Sb", "4h", 0.1121, 0.9785, 0.5], ["O", "4g", 0.2299, 0.1942, 0]], "relaxed_in": "r²SCAN+rVV10", "starting_structure": "a measured one from the Crystallography Open Database"}, "values": {"host_band_gap_eV": 0.95, "stable_charges": [1, 0], "further_charges_may_be_stable": true, "transition_levels": [{"charges": "+1/0", "above_valence_band_eV": null, "below_conduction_band_eV": null}]}, "ground_state": {"method": "r²SCAN+rVV10", "program": "our DFT code", "energy_above_hull_meV_per_atom": 0, "magnetic_order": "none"}, "notes_on_the_results": {"notes": ["VASP then ran HSE06 on two of the defect's structures and on the perfect cell, with the atoms held. Those are the states that were stable in r²SCAN or might become so, and the hybrid hasn't tested any other charge. The valence-band top is the perfect cell's highest level, moved by r²SCAN's step from its k-point to the true top, and the gap of 1.0 eV is HSE06's by our DFT code. These values leave out spin–orbit coupling, which narrows the ground state's gap by 0.05 eV.", "A carrier is widely spread in the hybrid. In so small a cell its exchange with itself and the size correction then make its level too deep, so that isn't settled.", "As the Fermi level rises through the gap, the defect's charge goes from +1 to 0. (+1/0) isn't settled, and came out 0.86 eV above the valence-band top and 0.10 eV below the conduction-band bottom. No negative state was found to be stable in the gap (but no starting structure put a second electron into the first one's distortion).", "Counting from the valence-band top, the study from r²SCAN+rVV10's energies, in the same gap, has (+1/0) at 0.68 eV. That study's energy at a charge of 0 isn't plain r²SCAN's, whose self-interaction tends to spread a carrier. The trapped electron's energy is taken from its orbital, as calculated in the same structure without that carrier. Not all of that study's levels are settled.", "At a charge of +1, it has 5 Ba at 2.93 to 3.54 Å, where O had 4 Ba at 2.52 to 2.63 Å, and lies 0.6 Å off the site. At a charge of 0, with one unpaired electron and 60% of the atoms' spin on two Sb, it has 5 Ba at 2.92 to 3.56 Å, where O had 4 Ba at 2.52 to 2.63 Å, and lies 0.6 Å off the site.", "At a charge of 0 a carrier has a wide orbital, which in so small a cell gains up to 0.08 eV too much by exchange with itself, so it may be bound that much less.", "At a charge of −1 the extra electrons spread widely from each of the search's usual starting structures that settled in PBEsol, whose conduction band lies too low. So four distorted starting structures were relaxed again at a k-point where that band lies 0.11 eV higher. None gave a settled structure with those electrons localised in the gap. A DX centre isn't ruled out."], "on_the_method": {"known_error": "Twenty donors' levels were 0.13 eV from measured ones on average, but the eight deeper than 0.1 eV were 0.3 off and the worst 1.2."}}, "run_times": {"this_property": ["Our DFT code, r²SCAN single point (24 atoms, 12 k-points): 23 s on 4 vCPUs (AMD EPYC).", "Our DFT code, r²SCAN single point (24 atoms, 72 k-points): 17 s on 16 vCPUs (AMD EPYC).", "Our DFT code, r²SCAN single point with band energies, 4 runs (24 atoms, 32 k-points): from 22 s (bands at 34 k-points) to 46 s (bands at 67 k-points) on 16 vCPUs (AMD EPYC), summing to 1.9 min.", "Our DFT code, HSE06 single point with band energies (24 atoms, 8 k-points, bands at 4 k-points): 3.8 min on 32 vCPUs (AMD EPYC).", "Our DFT code, r²SCAN single point with band energies (24 atoms, 32 k-points, bands at 4 k-points): 16 s on 16 vCPUs (AMD EPYC).", "Our DFT code, r²SCAN DFPT Γ-point phonons, permittivity and Born charges with their ground state (24 atoms, 72 k-points, further k-points of its own for the field's response): 7.5 min on 16 vCPUs (AMD EPYC).", "pydefect, finite-size charge corrections, 20 runs: 2 to 3 s each on 4 vCPUs, summing to 47 s.", "Its runs, timed or not, include those on the perfect crystal, and the semilocal search for the defect's structures."]}}